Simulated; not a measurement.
{"formula": "BaCu2P2", "space_group": "I4/mmm", "property": "electric field gradients and quadrupole couplings", "method": {"name": "r²SCAN", "program": "dft", "known_error": "In our tests on 74 crystals, 83 quadrupole couplings of various elements lay typically 10% from the measured ones, and within 25% four times in five, though small ones can be far off."}, "notes": ["The gradients are for atoms at rest. Vzz is the tensor's principal value of largest size. A coupling is the size of eQVzz/h, for the isotope's tabulated quadrupole moment Q (Stone, IAEA, INDC(NDS)-0833, 2021)."], "caution": "Some of these results are doubtful; see the notes after them.", "structure": {"cell": {"a": 4.304, "c": 9.701}, "sites": [["Ba", "2a", 0, 0, 0], ["Cu", "4d", 0, 0.5, 0.25], ["P", "4e", 0, 0, 0.3744]], "relaxed_in": "r²SCAN", "starting_structure": "a calculated one from the Open Quantum Materials Database"}, "values": {"sites": {"Ba": {"Vzz_1e21_V_per_m2": 1.63, "asymmetry": 0.0, "isotope": "137Ba", "quadrupole_coupling_size_MHz": 9.32, "highest_NQR_line_MHz": 4.66}, "Cu": {"Vzz_1e21_V_per_m2": 0.62, "asymmetry": 0.0, "Vzz_axis": "along c", "isotope": "63Cu", "quadrupole_coupling_size_MHz": 3.3, "highest_NQR_line_MHz": 1.65}, "P": {"Vzz_1e21_V_per_m2": 10.7, "asymmetry": 0.0}}}, "ground_state": {"method": "r²SCAN", "program": "dft", "energy_above_hull_meV_per_atom": 77, "magnetic_order": "none"}, "notes_on_the_results": {"notes": ["By Löwdin's projections, Cu's d orbitals hold 9.74 electrons, and dxy + dx²−y² − (dxz + dyz)/2 − dz² is 0.00, with z along the axis of Vzz. These counts move charge from anions to cations, so they compare only between sites with like neighbours, and to about 0.03 electron. A positive imbalance makes Vzz more positive, but uneven p orbitals, which aren't counted, often outweigh it.", "At Ba and P, a coarser mesh of k-points may change the gradient by up to a quarter, or by 0.04 × 10²¹ V/m² where it is small.", "The remaining notes are on the crystal's structure and ground state.", "Started from a learned potential's guess instead, DFT relaxes the crystal into another form, with space group I4/mmm and 19.24 Å³ per atom, which is 55 meV per atom lower.", "Another structure of this formula, one built by analogy with a form of BaCu₂As₂, in space group I4/mmm too, with much the same sites but 7% larger in volume, lies 55 meV per atom below the crystal."]}, "run_times": {"this_property": ["r²SCAN single point with electric field gradients, 2 runs (5 atoms): 20 s (2,025 k-points) and 38 s (4,500 k-points) on 4 vCPUs (Intel Xeon).", "r²SCAN single point (5 atoms, 972 k-points): 14 s on 4 vCPUs (Intel Xeon).", "Together these used 4.8 vCPU-minutes."]}}